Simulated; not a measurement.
{"fragment": "SiH3", "formula": "SiH3", "covered_by": "(CH3)3CN*, 4 in the cell, or 2.4 a nm²", "face": "tetragonal MoSi₂(112)", "about": "Part of a network of reactions for the thermal atomic layer deposition of MoSi2 on itself. The slab was cut from the crystal at rev-vdW-DF2's lattice (a = 3.215, c = 7.867 Å), and is 8.3 Å thick, with its lowest 57% of atoms held and Si outermost. In rev-vdW-DF2 it had the lowest surface energy of 19 endings of 9 low-index faces that aren't polar, each in its smallest cell, at chemical potentials midway between those of the film's equilibria with its two neighbouring solids. In rev-vdW-DF2's tests of this slab with Cl, CO and an adatom, a finer k-mesh than the energies' moved an energy of adsorption by up to 0.02 eV (1.8%), a wider cell (where the site was the same) by 0.03 eV (2.3%), and more held layers by 0.09 eV (7.4%), where the percentages are of those energies' mean size. Its outer atoms shift off their symmetric places, in patterns that lie within 0.02 eV a cell of one another. The film is taken to be this form of the crystal, though it may grow in another, or be amorphous.", "method": "Plane-wave PAW DFT in our DFT code. rev-vdW-DF2 made the structures and vibrations, from starts that learned potentials proposed, and r²SCAN+rVV10, optB88-vdW and RPBE are single points on those structures. optB88-vdW is close kin to rev-vdW-DF2, so their agreement shows little. RPBE has no dispersion, so it binds large fragments too weakly, to the slab and to each other. A star marks what is adsorbed. Energies are electronic, with no zero-point energy unless they say so. PET-MAD ran with D3 dispersion. The slab is Mo32Si80, with its lowest 64 atoms held, in a cell of 1.65 nm² by 25 Å, with a dipole correction. Its k-mesh is 2×2 shifted for structures and 2×2 shifted for energies, which are extrapolated from a Gaussian smearing of 0.2 eV. Each energy had a search for lower electronic states. rev-vdW-DF2's also tested for a magnet, and the other methods have spin only where it found one. In a bond or a structure the slab's atoms are marked (s) and the layer's (l), and z is from the slab's highest atom under the layer alone. Atoms count as bonded within 1.22 times the sum of their covalent radii plus 0.1 Å, and hollows of different stacking aren't told apart. Wavenumbers are with the slab held still, so by the reduced mass the stretch of a bond to one of its atoms is too low, by up to about half where that atom is much the lighter. The layer is held still too, so the stretch of a heavy atom's bond to one of its light atoms can be several times too low. The layer's copies are spectators, and whatever the equation names is added to them. Every structure has that same count, which stay whole on the slab but are arranged anew, and its energy is taken against the layer alone, as its own search arranged it, which needn't be the lowest way. What is added can squeeze the spectators into the rest of a small cell, which can cost more than on a wide face at this coverage. Only a metal atom that is added, bare or in a complex, may bond to spectators, and not if one of its ligands is their like. Any other bond to one counts as another species, and so as another step. Whether such a layer would form, or last at a process's temperature, isn't tested here.", "the_layer_alone_in_rev-vdW-DF2": {"copies_by_their_bonds": {"N to 1 Mo and 2 Si": 4}}, "known_errors": ["Against 9 binding energies of H, O and small molecules on Ru, Rh and Ir, derived from measurements, the mean absolute error was 0.33 eV (29% of the mean size) in rev-vdW-DF2, 0.49 (43%) in r²SCAN+rVV10, 0.33 (29%) in optB88-vdW and 0.29 (25%) in RPBE. In rev-vdW-DF2, all of them were too strong. RPBE's error is mostly that of NH₃ and two alkanes, which it binds too weakly or not at all. In rev-vdW-DF2, 7 differences between them of over 0.2 eV (0.61 on average) were 25% off, and 100% had the right sign. So rev-vdW-DF2 missed our pass mark (0.2 eV and 25%, with differences under 50% off and 85% right in sign). Trends between faces are barely tested. No measured case had a halogen, a precursor or a large ligand, or was on Mo or a compound.", "That check is of clean faces. Among spectators only two values were checked, water's binding among O on Ru and CO's barrier to burning among O on Rh (with 0.44 of a layer, against the measured 0.5), and the mean absolute error was 0.18 eV (20% of the mean size) in rev-vdW-DF2, 0.33 (37%) in r²SCAN+rVV10, 0.18 (21%) in optB88-vdW and 0.27 (30%) in RPBE. These are too few for a pass.", "A lower arrangement may exist. A fragment that is no step's reactant has seldom had such a start.", "Of 161 random states and tops on covered faces, a search twice as long from another seed found one lower by over 0.1 eV for 29 (18%), by 1.12 eV at most, and only a higher one for 25. It found one for 1 of the 2 that had none.", "In 14 random cases with no spin in the narrower cells, VASP's r²SCAN+rVV10 gave the saddles' heights over their two ends within 0.008 eV of this program's on average (1.0% of their mean size), and 0.04 eV at worst."], "search": "The learned potential PET-MAD relaxed 72 starts, and then 32 changes to the lowest. Some were set aside, as it bonded to a spectator (4 starts); it broke up (2 starts). Another learned potential relaxed the lowest again. DFT relaxed 2 of the proposed structures.", "reaction": "SiH4(g) → SiH3* + 0.5 H2(g)", "its_energy_eV": {"covered": {"rev-vdW-DF2": -0.46, "r²SCAN+rVV10": -0.54, "optB88-vdW": -0.49, "RPBE": 0.28, "range": "0.82 eV, 185% of their mean size (0.08 eV without RPBE)", "signs": "differ, but only by RPBE's"}, "clean": {"rev-vdW-DF2": -0.78, "r²SCAN+rVV10": -0.85, "optB88-vdW": -0.8, "RPBE": -0.51}}, "rise_from_the_clean_face_eV": {"rev-vdW-DF2": 0.33, "r²SCAN+rVV10": 0.31, "optB88-vdW": 0.31, "RPBE": 0.79, "range": "0.48 eV, 110% of their mean size (0.02 eV without RPBE)", "signs": "agree"}, "in_rev-vdW-DF2": {"bonded": "Si to 1 Si", "bonded_on_the_clean_face": "Si to 1 Si", "bonds_to_the_slab_Å": {"Si1–Si(s)": [2.4]}, "own_bonds_Å": {"Si1–H2": 1.49, "Si1–H3": 1.49, "Si1–H4": 1.5}, "bader_charge_e": -0.11, "bader_charges_e": {"Si1": 1.86, "H2": -0.66, "H3": -0.66, "H4": -0.66}, "work_function_eV": {"the_layer_alone": 3.35, "with_it": 3.45}, "wavenumbers_cm-1": "135 177 229 263 477 495 847 912 926 2118 2184 2211", "to_the_nearest_spectators_Å": ["H2–H(l) 1.95", "Si1–H(l) 2.55", "Si1–H(l) 2.62"], "structure_Å": "Si1 0.00 0.00 2.46; H2 -0.82 1.23 2.64; H3 1.40 0.44 2.72; H4 -0.37 -0.92 3.58; Si(s) -0.22 -0.75 0.19; H(l) -2.37 2.42 2.62; H(l) 1.20 -2.24 2.30; H(l) -2.51 -0.30 1.78"}, "notes": ["Some of the clean face's values are from a cell of another width."], "run_times": ["a search for a fragment's layers with the learned potential PET-MAD (224 atoms): 6,146 s on 16 vCPUs (AMD EPYC).", "anneals by molecular dynamics, and relaxations with a learned potential, and not DFT (168 atoms): 145 s on one shared H100.", "relaxations with a learned potential, and not DFT, 2 runs (168 to 172 atoms): 1 to 2 s each on one shared H100.", "rev-vdW-DF2 relaxation of a slab in our DFT code, 4 runs (168 to 172 atoms): 148 to 233 s each on 16 vCPUs (AMD EPYC, Intel Xeon).", "rev-vdW-DF2 single point on a slab in our DFT code, with a search for lower electronic states, 4 runs (168 to 172 atoms): 89 to 353 s each on 16 vCPUs (AMD EPYC, Intel Xeon).", "a search for a fragment's poses with the learned potential PET-MAD (116 atoms): 239 s on 16 vCPUs (AMD EPYC).", "a search for a fragment's poses among spectators with the learned potential PET-MAD (172 atoms): 464 s on 16 vCPUs (AMD EPYC).", "r²SCAN+rVV10 single point on a slab in our DFT code, with a search for lower electronic states, 2 runs (168 to 172 atoms): 99 to 116 s each on 16 vCPUs (AMD EPYC).", "optB88-vdW single point on a slab in our DFT code, with a search for lower electronic states, 2 runs (168 to 172 atoms): 41 to 132 s each on 16 vCPUs (AMD EPYC, Intel Xeon).", "RPBE single point on a slab in our DFT code, with a search for lower electronic states, 2 runs (168 to 172 atoms): 31 to 65 s each on 16 vCPUs (AMD EPYC, Intel Xeon).", "rev-vdW-DF2 force constants of an adsorbate by finite differences in our DFT code (172 atoms): 400 s on 16 vCPUs (AMD EPYC)."]}